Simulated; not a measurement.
{"formula": "K2Ga3", "space_group": "I4/mmm", "property": "relaxed structure and formation energy", "method": {"name": "r²SCAN", "program": "dft", "known_error": "On alloys and other crystals with few anions or none in our tests, it missed measured formation enthalpies by 0.05 eV per atom and volumes by 1.5% on average. Its competing phases and elements may have used one too. Put on one zero, their energies agreed within 0.13 meV per atom in nine of ten, but about one magnetic run in fifty ended in another state."}, "notes": ["A learned potential took the relaxation's first steps, and DFT finished it. No distortion of lower symmetry was looked for, except any that an order of spins or orbitals brings, so the crystal may be unstable against one.", "The hull is built from a list of measured and predicted phases of these elements, in the same method. Most of those were relaxed by a learned potential and then loosely by DFT, which in a few left the potential's cell as it was.", "A label such as K1 counts that element's sites, in the structure's order.", "The formation energy is relative to bcc K and α-Ga.", "Our list of phases has no other structure of this formula, so none was compared."], "caution": "Some of these results are doubtful; see the notes after them.", "values": {"formation_energy_eV_per_atom": -0.231, "energy_above_hull_meV_per_atom": 0, "cohesive_energy_eV_per_atom": 2.27, "band_gap_eV": 0.54, "gap_is_direct": false, "least_direct_gap_eV": 0.66, "density_g_per_cm3": 3.49, "volume_Å3_per_atom": 27.31, "magnetic_order": "none", "dimensions_of_bonding": 3, "is_polar": false, "nearest_neighbours_Å": {"Ga–Ga": 2.51, "K–K": 3.21, "K–Ga": 3.46}, "neighbours": {"K1": "8 Ga (4 at 3.46 and 4 at 3.88 Å) and 4 K at 3.68 Å", "K2": "5 K (1 at 3.21 and 4 at 3.68 Å) and 9 Ga (8 at 3.67 and 1 at 3.70 Å)", "Ga1": "4 Ga at 2.71 Å and 5 K (4 at 3.46 and 1 at 3.70 Å)", "Ga2": "5 Ga (1 at 2.51, 2 at 2.54 and 2 at 2.71 Å) and 6 K (4 at 3.67 and 2 at 3.88 Å) [1 more Ga at 3.59 Å]"}, "lowest_mixture_of_other_formulas": [{"formula": "K8Ga11", "space_group": "R-3c", "share_of_atoms": 0.877, "formation_energy_eV_per_atom": -0.206, "structure_is_by_analogy": true}, {"formula": "KGa3", "space_group": "I-4m2", "share_of_atoms": 0.123, "formation_energy_eV_per_atom": -0.23, "structure_is_from": "the Materials Project"}], "energy_above_that_mixture_meV_per_atom": -22}, "structure": {"cell": {"a": 6.1, "c": 14.677}, "sites": [["K", "4d", 0, 0.5, 0.25], ["K", "4e", 0, 0, 0.3907], ["Ga", "4e", 0, 0, 0.1387], ["Ga", "8i", 0.2943, 0, 0]], "relaxed_in": "r²SCAN", "before_relaxation": {"source": "a calculated one from the Materials Project", "space_group": "I4/mmm", "cell": {"a": 6.093, "c": 14.689}, "sites": [["K", "4d", 0, 0.5, 0.25], ["K", "4e", 0, 0, 0.3906], ["Ga", "4e", 0, 0, 0.1386], ["Ga", "8i", 0.2945, 0, 0]]}}, "notes_on_the_results": {"notes": ["With a gap as narrow as this crystal's, r²SCAN can put the wrong valley lowest, as it does in Ge.", "The relaxed crystal is itself among the listed phases, one from the Materials Project, and the Materials Project or the COD lists a sample in its space group.", "No moments survive from a start with parallel spins.", "The band gap is indirect, from the zone-boundary point k = (0.5, 0.5, 0.5) to a point near k = (0.41, 0.41, 1). At their nearest, the two edges' k-points lie 0.25 Å⁻¹ apart. The least direct gap lies at a point near k = (0.56, 0.44, 0). Here k is in the reciprocal axes of the conventional cell.", "At its size, the gap in r²SCAN is typically 20 to 40% too narrow, by our tests, and can be under half the real one."]}, "run_times": {"relaxation_and_ground_state": ["r²SCAN single point, 2 runs (10 atoms): 10 s (32 k-points, spin-polarised) and 11 s (147 k-points) on 4 vCPUs (AMD EPYC).", "r²SCAN relaxation (10 atoms, 75 k-points, 5 steps): 12 s on 4 vCPUs (AMD EPYC).", "r²SCAN single point with band energies, 3 runs (10 atoms, 75 k-points): from 11 s (bands at 18 k-points) to 22 s (bands at 56 k-points) on 4 vCPUs (AMD EPYC), summing to 46 s.", "Together these used 5.3 vCPU-minutes."]}}